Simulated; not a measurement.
{"formula": "GdPaTe4", "space_group": "Imm2", "property": "electric field gradients and quadrupole couplings", "method": {"name": "r²SCAN+rVV10", "program": "dft", "known_error": "In our tests on 74 crystals, none a known magnet or with a U, 83 quadrupole couplings lay typically 10% from the measured ones, but small ones can be far off, and in four salts with nearly degenerate d orbitals Fe's Mössbauer splittings were mostly 1.6 to 3 times too large."}, "notes": ["The gradients are for atoms at rest. Vzz is the tensor's principal value of largest size. A coupling is the size of eQVzz/h, for the isotope's tabulated quadrupole moment Q (Stone, IAEA, INDC(NDS)-0833, 2021). A site's number counts its element's sites in the structure's order.", "Spin–orbit coupling is left out, which can move the gradients at and beside Gd, Pa and Te. In our tests it moved some heavy elements' by next to nothing, and Bi's in Bi₂Se₃ by over half.", "The gradient at Gd is less sure than the known error says: in our tests on three metals, Gd's was 0.4 to 1.6 times the measured one.", "The gradients are those of the magnetic state, whose order, uneven filling of the orbitals or slight distortion can give a site a gradient or an asymmetry that the structure's symmetry forbids. Where it makes a site's atoms differ, the largest is given. An NQR line leaves out the hyperfine field of that order, which would split it.", "The remaining notes are on the crystal's structure and ground state.", "Few compounds of Pa have been made, so a missing competing phase is likelier than usual.", "A partly filled 5f shell has several states in r²SCAN, and a calculation can end in one that is up to 0.1 eV per atom above the lowest, with another gap and another ranking of the magnetic orders. In our tests, r²SCAN's volumes for metals with moments on uranium, plutonium or americium ran from 6% too small to 15% too large.", "The ground state's moments on protactinium are the spins alone, without the orbital moments that spin–orbit coupling brings. The real moments on protactinium, and their order, may be quite different, and in many such metals they vanish.", "DFT can miss strong correlation in the 5f bands of protactinium, so the real states at the Fermi level may be quite different.", "r²SCAN+rVV10 can give a metal moments that are too large, or that the real one lacks, and can choose the wrong order."], "caution": "Some of these results are doubtful; see the notes after them.", "values": {"sites": {"Gd": {"Vzz_1e21_V_per_m2": 4.7, "asymmetry": 0.77, "Vzz_axis": "along b", "isotope": "155Gd", "quadrupole_coupling_size_MHz": 144, "highest_NQR_line_MHz": 78.9}, "Pa": {"Vzz_1e21_V_per_m2": null}, "Te1": {"Vzz_1e21_V_per_m2": -8.1, "asymmetry": 0.83}, "Te2": {"Vzz_1e21_V_per_m2": 4.2, "asymmetry": 0.08}, "Te3": {"Vzz_1e21_V_per_m2": 32.8, "asymmetry": 0.21}}}, "structure": {"cell": {"a": 4.173, "b": 6.144, "c": 14.228}, "sites": [["Gd", "2a", 0, 0, 0], ["Pa", "2a", 0, 0, 0.2738], ["Te", "2b", 0, 0.5, 0.3402], ["Te", "2b", 0, 0.5, 0.9328], ["Te", "4d", 0, 0.2518, 0.6397]], "relaxed_in": "r²SCAN+rVV10", "starting_structure": "a guess, made by putting other elements into another crystal's structure, and relaxing or resizing it with learned potentials"}, "ground_state": {"method": "r²SCAN+rVV10", "program": "dft", "energy_above_hull_meV_per_atom": 0, "magnetic_order": "ferromagnetic", "kind_of_order_is_decided_in_this_method": false}, "notes_on_the_results": {"notes": ["In 10²¹ V/m², Vzz comes out as +23.5 (asymmetry 0.26) at Pa. That isn't given as a value, since the f shell may be partly filled, and this calculation can't be relied on for which of its orbitals are filled.", "At Te1, Te2 and Te3, a coarser mesh of k-points may change the gradient by up to a quarter, or by 0.04 × 10²¹ V/m² where it is small.", "Where the asymmetry is near 1, Vzz's sign and axis say little.", "The remaining notes are on the crystal's structure and ground state.", "The magnetic order is undecided, since the lowest states are too close to rank with confidence."]}, "run_times": {"this_property": ["r²SCAN+rVV10 single point with electric field gradients, 2 runs (6 atoms, spin-polarised): 4.6 min (1,125 k-points) and 7.5 min (2,560 k-points) on 16 vCPUs (Intel Xeon)."]}}